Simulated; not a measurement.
{"formula": "CeSe2Br2", "space_group": "P-1", "property": "spin–orbit splittings at the band edges", "method": {"name": "r²SCAN with spin–orbit coupling", "program": "dft", "known_error": "In our tests on 11 semiconductors with no atom heavier than tellurium, r²SCAN's split-off energies were typically 5% under the measured ones (in Carrier and Wei, arXiv:cond-mat/0403409), while its gaps are usually too narrow, and its spin splittings have had only one test against measurement (Sakano et al., arXiv:1205.3005)."}, "notes": ["The bands, and so the gap, were made self-consistent with spin–orbit coupling, with no atom moved.", "The crystal has an inversion, which with time reversal keeps every level twofold, so no band's spins are split.", "Coordinates of k are in the reciprocal axes of the conventional cell.", "The remaining notes are on the crystal's structure and ground state.", "r²SCAN leaves the 4f electron of trivalent Ce at the Fermi level, which can make an insulator a metal. A partly filled 4f shell has several states in r²SCAN, and a calculation can end in one that is up to 0.1 eV per atom above the lowest."], "caution": "The crystal's structure or ground state is in some doubt; see the notes after the results.", "values": {"r²SCAN_gap_without_the_coupling_eV": 0.64, "r²SCAN_gap_with_the_coupling_eV": 0.56, "valence_top_at": "zone-boundary point k = (0.5, 0.5, 0)", "conduction_bottom_at": "near k = (0.25, −0.33, 0.25)", "valence_spin_splitting_meV": 0, "valence_spin_splitting_coefficient_α_eV_Å": 0, "conduction_spin_splitting_meV": 0, "conduction_spin_splitting_coefficient_α_eV_Å": 0}, "structure": {"cell": {"a": 7.153, "b": 7.531, "c": 7.468, "alpha": 65.73, "beta": 67.12, "gamma": 61.74}, "sites": [["Ce", "2i", 0.1468, 0.2022, 0.0023], ["Se", "2i", 0.0701, 0.5929, 0.6708], ["Se", "2i", 0.2473, 0.464, 0.1258], ["Br", "2i", 0.1872, 0.9798, 0.7454], ["Br", "2i", 0.4108, 0.8314, 0.2552]], "relaxed_in": "r²SCAN+rVV10", "starting_structure": "a calculated one from the Alexandria database"}, "ground_state": {"method": "r²SCAN+rVV10", "program": "dft", "energy_above_hull_meV_per_atom": 66, "magnetic_order": "none"}, "notes_on_the_results": {"notes": ["Without the coupling, the conduction edge at the zone-boundary point k = (0, 0.5, 0.5) has three levels within 114 meV. With it, the second pair of levels there lies 115 meV higher than the first, and the third 152 meV higher. The closest fit to one threefold level has a split-off energy of 91 meV. That doesn't count as a value, since they may be unrelated f levels of Ce.", "Without the coupling, the valence edge isn't a threefold level that lies clear of the other bands, so it gets no split-off energy.", "The remaining notes are on the crystal's structure and ground state.", "At its size, the gap in r²SCAN+rVV10 is typically 20 to 40% too narrow, by our tests, and can be under half the real one.", "Its Ce comes out tetravalent, with no moment, which is doubtful in a compound without N, O, F or Cl: in our tests Ce was trivalent in all 30 such compounds that had a gap and a measured structure, though most of their formulas ask for that. So the real crystal, if it exists, may have moments on Ce, and then a narrower gap or none, whatever the method's usual error."]}, "run_times": {"this_property": ["r²SCAN single point (10 atoms, 36 k-points): 18 s on 4 vCPUs (Intel Xeon).", "r²SCAN single point (10 atoms, 150 k-points): 12 s on 16 vCPUs (Intel Xeon).", "r²SCAN single point with band energies, 2 runs (10 atoms, 80 k-points): 16 s (bands at 61 k-points) and 25 s (bands at 247 k-points) on 16 vCPUs (Intel Xeon).", "r²SCAN+SOC single point with band energies (10 atoms, 48 k-points, with a search for the band edges over many further k-points): 25 s on 16 vCPUs (Intel Xeon).", "Together these used 22 vCPU-minutes."]}}